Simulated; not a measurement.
{"formula": "LaRuIr2Ga4", "space_group": "R-3m", "property": "Mössbauer parameters", "of": {"nucleus": "193Ir"}, "method": {"name": "r²SCAN", "program": "dft", "known_error": "These runs use's own PAW data, which differ from the ground state's."}, "notes": ["Spin–orbit coupling is left out, which can move the gradients at and beside Ir. In our tests it moved some heavy elements' by next to nothing, and Bi's in Bi₂Se₃ by over half."], "structure": {"cell": {"a": 4.234, "c": 26.716}, "sites": [["La", "3a", 0, 0, 0], ["Ru", "3b", 0, 0, 0.5], ["Ir", "6c", 0, 0, 0.2345], ["Ga", "6c", 0, 0, 0.1337], ["Ga", "6c", 0, 0, 0.406]], "relaxed_in": "r²SCAN", "starting_structure": "a calculated one from the Alexandria database"}, "values": {"sites": {"Ir": {"isomer_shift_mm_per_s": -0.36, "quadrupole_splitting_mm_per_s": -0.19, "Vzz_1e21_V_per_m2": -1.23, "asymmetry": 0, "Vzz_axis": "along c (towards a neighbouring Ga)"}}}, "ground_state": {"method": "r²SCAN", "program": "dft", "energy_above_hull_meV_per_atom": 77, "magnetic_order": "none"}, "notes_on_the_results": {"notes": ["The parameters are for atoms at rest. Velocities are for the γ ray of 73 keV. The splitting has the sign of eQVzz, for the ground level's tabulated quadrupole moment Q of +751 mb (Stone, IAEA, INDC(NDS)-0833, 2021).", "By Löwdin's projections in the DFT code, Ir's d orbitals hold 8.10 electrons, and dxy + dx²−y² − (dxz + dyz)/2 − dz² is −0.02, with z along the axis of Vzz. These counts move charge from anions to cations, so they compare only between sites with like neighbours, and to about 0.03 electron. A positive imbalance makes Vzz more positive, but uneven p orbitals, which aren't counted, often outweigh it.", "The isomer shift is against Ir metal, from the density at the nucleus by a straight line that is fitted to the measured shifts of 7 sites. So few sites make the known error itself unsure, and five of them are complex ions, which we calculated in salts of our own choice."]}, "run_times": {"this_property": ["r²SCAN single point with electric field gradients (8 atoms, 3,267 k-points): 1.9 min on 4 vCPUs (Intel Xeon).", "r²SCAN single point with electric field gradients on a coarser k-mesh as a check (8 atoms, 1,350 k-points): 39 s on 4 vCPUs (Intel Xeon).", "r²SCAN single point (8 atoms, 722 k-points): 19 s on 4 vCPUs (AMD EPYC).", "Together these used 11 vCPU-minutes."]}}